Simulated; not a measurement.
{"formula": "Zn5In", "space_group": "Cmmm", "property": "optical response and colour of a metal", "method": {"name": "r²SCAN", "program": "dft", "known_error": "In our tests on 21 metals, its reflectance near 633 nm missed the measured one by 4 percentage points in the median, but by 19 to 28 in copper, TiN and AuAl₂, and in an earlier test by 38 in VN."}, "notes": ["The spectrum is that of independent particles, without local fields or spin–orbit coupling. The free electrons' damping isn't calculated, but taken as 0.1 eV. The transitions between bands are smeared by 0.1 eV, and their lifetimes, which would smooth peaks and dips, are left out.", "A reflectance is a flat surface's at normal incidence, and the colour is that of its mirror reflection in daylight. They and ε are means over polarisations. The film is free-standing and has that mean ε, and the sunlight is AM1.5G. The sphere is far smaller than the wavelength, and a value for a range is a mean over photon energy. The dip is the lowest clear local minimum from 390 to 750 nm, and its place is only rough.", "The lowest plasmon is taken as the first energy at which ε₁ rises through zero with an ε₂ under 2, or under 5 if that zero is sharp. The strongest peak of energy loss can lie far higher. Over 8 eV ε₁ often grazes zero, so the plasmon can be many eV wide, and another zero could have counted. Its energy hasn't been tested against measurement."], "values": {"unscreened_plasma_energy_of_free_electrons_eV": 11.82, "least_unscreened_plasma_energy_over_polarisations_eV": 11.59, "polarisation_of_plasmon_and_onset": "none, as they are those of the mean ε", "lowest_plasmon_eV": 11.81, "interband_onset_eV": null, "reflectance_percent": {"450 nm": 81, "550 nm": 78, "633 nm": 91, "650 nm": 93}, "permittivity_at_633_nm": {"ε1": -27, "ε2": 7.0}, "dip_in_reflectance": {"wavelength_nm": 520, "reflectance_percent": 78}, "interband_ε2": {"0.5 eV": 49, "0.75 eV": 18, "1 eV": 6.8, "1.25 eV": 3.5, "1.5 eV": 2.2, "2 eV": 6.4, "3 eV": 8.0, "5 eV": 1.1}, "plasmonic_quality_−ε1/ε2_at_633_nm": 3.9, "colour_CIELAB": {"L*": 92, "a*": 6, "b*": 0, "C*": 6}, "sunlight_absorbed_by_an_opaque_piece_percent": 9, "daylight_through_a_10_nm_film_percent": 20, "width_of_hyperbolic_range_eV": 0.0, "absorption_of_a_small_sphere_in_water_um2_per_um3": {"400 to 700 nm": 6.0, "700 to 1350 nm": 0.25}, "mean_interband_ε2_from_800_to_2500_nm": 13}, "structure": {"cell": {"a": 4.016, "b": 12.024, "c": 4.038}, "sites": [["Zn", "2a", 0, 0, 0], ["Zn", "4i", 0, 0.324, 0], ["Zn", "4j", 0, 0.1753, 0.5], ["In", "2c", 0.5, 0, 0.5]], "relaxed_in": "r²SCAN", "starting_structure": "a calculated one from the Alexandria database"}, "ground_state": {"method": "r²SCAN", "program": "dft", "energy_above_hull_meV_per_atom": 94, "magnetic_order": "none"}, "notes_on_the_results": {"notes": ["The free electrons' plasma energy is 11.82 eV (11.9 along a, 11.6 along b and 12.0 along c). With the transitions between bands, the lowest plasmon lies at 11.81 eV, where the mean ε₁ rises through zero and ε₂, with the free electrons' part, is 0.60.", "Up to 8 eV, the mean ε₂ of the transitions between bands has a local peak of 16 at 2.5 eV. It is already over 1 at 0.3 eV, the lowest energy that is looked at, so no onset is given. A clear window, in which it stays under 1 just above the plasmon, is looked for only where the plasmon lies under 5 eV.", "At 633 nm, depending on the polarisation, it reflects 94% along a, 90% along b and 90% along c, a contrast of 4 points.", "Between 0.5 and 5 eV, a small sphere of it in water absorbs with its most prominent peak at 2.56 eV, where its cross-section for each volume is 7.8 μm² per μm³ and ε is −20 + 16i for the polarisation that absorbs most. By 5 eV that cross-section has risen further, to 57. The sphere's plasmon needs ε₁ near −3.5 and a small ε₂."]}, "run_times": {"this_property": ["r²SCAN single point with independent-particle optics (6 atoms, 648 k-points, 324-point k-mesh for the optics, 70 bands, k·p interpolation between the k-points): 1.9 min on 4 vCPUs (Intel Xeon)."]}}